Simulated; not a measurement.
{"series": "The Σ11 (332)[1-10] symmetric tilt boundary in fcc crystals", "what_changes": "the crystal", "about": "These values are gathered from the members' own records, and the series may have further members that aren't given here. A pair of members is compared in the methods that have both. The methods disagree on it if two put it in opposite orders, each by more than any stated margin, and it's otherwise too close to tell if one is within that margin. Signs are counted likewise. A percentage is null where the mean size is within the margin. Agreement between methods doesn't show that they're right.", "quantities": [{"quantity": "the boundary's energy, in J/m²", "methods_and_checks": [{"for": ["Ag", "Al", "Au", "Cu", "Ir", "Rh"], "about": "DFT at 0 K in the DFT code, on the lowest form that a search with potentials found, but for any that was set aside. r²SCAN relaxed it, and PBEsol and RPBE are single points, scaled to their own bulk volumes. The parted faces keep the boundary's repeat, with no larger reconstruction, and may keep part of the boundary. This sort missed its lab check, of clean boundaries in metals. The median of three of our higher-energy boundaries stood for a polycrystal. The energies were measured hot, and ours are at 0 K. Works of separation are unchecked."}, {"for": ["Co", "Pd", "Pt"], "about": "DFT at 0 K in the DFT code, on the lowest form that a search with potentials found, but for any that was set aside. The parted faces keep the boundary's repeat, with no larger reconstruction, and may keep part of the boundary. This sort missed its lab check, of clean boundaries in metals. The median of three of our higher-energy boundaries stood for a polycrystal. The energies were measured hot, and ours are at 0 K. Works of separation are unchecked."}], "members": [{"member": "Ag", "r²SCAN": 0.438, "PBEsol": 0.53, "RPBE": 0.343}, {"member": "Al", "r²SCAN": 0.542, "PBEsol": 0.469, "RPBE": 0.412}, {"member": "Au", "r²SCAN": 0.331, "PBEsol": 0.443, "RPBE": 0.265}, {"member": "Co"}, {"member": "Cu", "r²SCAN": 0.771, "PBEsol": 0.807, "RPBE": 0.631}, {"member": "Ir", "r²SCAN": 1.451, "PBEsol": 1.554, "RPBE": 1.314}, {"member": "Pd"}, {"member": "Pt"}, {"member": "Rh", "r²SCAN": 1.194, "PBEsol": 1.312, "RPBE": 1.068}]}, {"quantity": "the work of separation, in J/m²", "methods_and_checks": [{"for": ["Ag", "Al", "Au", "Cu", "Ir", "Rh"], "about": "DFT at 0 K in the DFT code, on the lowest form that a search with potentials found, but for any that was set aside. r²SCAN relaxed it, and PBEsol and RPBE are single points, scaled to their own bulk volumes. The parted faces keep the boundary's repeat, with no larger reconstruction, and may keep part of the boundary. This sort missed its lab check, of clean boundaries in metals. The median of three of our higher-energy boundaries stood for a polycrystal. The energies were measured hot, and ours are at 0 K. Works of separation are unchecked."}, {"for": ["Co", "Pd", "Pt"], "about": "DFT at 0 K in the DFT code, on the lowest form that a search with potentials found, but for any that was set aside. The parted faces keep the boundary's repeat, with no larger reconstruction, and may keep part of the boundary. This sort missed its lab check, of clean boundaries in metals. The median of three of our higher-energy boundaries stood for a polycrystal. The energies were measured hot, and ours are at 0 K. Works of separation are unchecked."}], "members": [{"member": "Ag", "r²SCAN": 1.55, "PBEsol": 1.67, "RPBE": 0.87}, {"member": "Al", "r²SCAN": 1.48, "PBEsol": 1.64, "RPBE": 1.22}, {"member": "Au", "r²SCAN": 1.52, "PBEsol": 1.7, "RPBE": 0.84}, {"member": "Co"}, {"member": "Cu", "r²SCAN": 2.65, "PBEsol": 2.79, "RPBE": 1.83}, {"member": "Ir", "r²SCAN": 4.09, "PBEsol": 4.35, "RPBE": 3.28}, {"member": "Pd"}, {"member": "Pt"}, {"member": "Rh", "r²SCAN": 3.72, "PBEsol": 4.02, "RPBE": 2.9}]}, {"quantity": "the excess volume, in Å³/Å²", "methods_and_checks": [{"for": ["Ag", "Al", "Au", "Cu", "Ir", "Rh"], "about": "DFT at 0 K in the DFT code, on the lowest form that a search with potentials found, but for any that was set aside. r²SCAN relaxed it, and PBEsol and RPBE are single points, scaled to their own bulk volumes. The parted faces keep the boundary's repeat, with no larger reconstruction, and may keep part of the boundary. This sort missed its lab check, of clean boundaries in metals. The median of three of our higher-energy boundaries stood for a polycrystal. The energies were measured hot, and ours are at 0 K. Works of separation are unchecked."}, {"for": ["Co", "Pd", "Pt"], "about": "DFT at 0 K in the DFT code, on the lowest form that a search with potentials found, but for any that was set aside. The parted faces keep the boundary's repeat, with no larger reconstruction, and may keep part of the boundary. This sort missed its lab check, of clean boundaries in metals. The median of three of our higher-energy boundaries stood for a polycrystal. The energies were measured hot, and ours are at 0 K. Works of separation are unchecked."}], "members": [{"member": "Ag", "r²SCAN": 0.27}, {"member": "Al", "r²SCAN": 0.36}, {"member": "Au", "r²SCAN": 0.3}, {"member": "Co"}, {"member": "Cu", "r²SCAN": 0.24}, {"member": "Ir", "r²SCAN": 0.28}, {"member": "Pd"}, {"member": "Pt"}, {"member": "Rh", "r²SCAN": 0.24}]}]}